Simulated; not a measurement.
{"formula": "PaOI2", "space_group": "R3m", "property": "one free layer's structure and bands, and the energy to peel it off the crystal", "method": {"name": "r²SCAN+rVV10, with HSE06 for the gap that is marked so", "program": "dft", "known_error": "Layers with moments or a Hubbard U are all but untested against measurement, and in our tests of r²SCAN+rVV10 on others its exfoliation energies lay within the wide scatter of measurements for three crystals and 35% under the one measurement for a fourth, the gaps of 11 monolayers were on average a fifth narrower than tunnelling spectra give on a substrate (which itself narrows them), and the ionisation energies of three dichalcogenides were within 0.15 eV of the usual values on a substrate, so that with the narrow gaps their affinities came out 0.4 to 0.6 eV too large, while wide-gap BN's ionisation energy was 1.5 eV too small. Those tests were all without HSE06."}, "notes": ["The f electrons may fill other orbitals in each run in HSE06 or with spin–orbit coupling, which isn't checked, so those gaps are less sure.", "The layer's other figures leave out spin–orbit coupling.", "The free layer keeps the order of spins that it has within the crystal, and no other was tried.", "With f moments and little or no gap, the free layer can settle with other f orbitals filled than the crystal has, which isn't checked directly, and which probably made an exfoliation energy about 75% too large in one test.", "The shortest contact between the crystal's layers is I–I.", "The layer was relaxed with about 14 Å of vacuum between its images, keeping its symmetry, and wasn't tested for distortions or unstable vibrations. Its cell is converged to about 0.3% by its stress, with any steps made between relaxations in fixed cells.", "The space group and the ground state are the bulk crystal's, as are the sizes of the errors in the later notes, though their warnings about the method hold for the layer too.", "The remaining notes are on the crystal's structure and ground state.", "Few compounds of Pa have been made, so a missing competing phase is likelier than usual.", "A partly filled 5f shell has several states in r²SCAN, and a calculation can end in one that is up to 0.1 eV per atom above the lowest, with another gap and another ranking of the magnetic orders.", "r²SCAN puts the filled 5f levels of protactinium too high and the empty ones too low, so the real gap may be much wider than r²SCAN's, as it was by 1.5 to 2 eV in our tests of three dioxides.", "r²SCAN+rVV10 can choose the wrong magnetic order, or give one to a crystal that really has none."], "caution": "Some of these results are doubtful; see the notes after them.", "structure": {"free_layer": {"layer_group_in_its_standard_setting": "p-6m2", "cell": {"a": 3.899, "b": 3.899, "gamma": 120.0}, "columns": ["element", "x", "y", "height_Å", "moment_within_its_sphere_μB"], "atoms": [["Pa", 0.0, 0.0, 0.0, 0.64], ["O", 0.3333, 0.6667, 0.0, -0.03], ["I", 0.6667, 0.3333, -2.378, -0.01], ["I", 0.6667, 0.3333, 2.378, -0.01]], "relaxed_in": "r²SCAN+rVV10"}, "bulk_crystal": {"cell": {"a": 3.899, "c": 24.705}, "sites": [["Pa", "3a", 0, 0, 0], ["O", "3a", 0, 0, 0.3333], ["I", "3a", 0, 0, 0.5705], ["I", "3a", 0, 0, 0.7628]], "relaxed_in": "r²SCAN+rVV10", "starting_structure": "a calculated one from the Alexandria database"}}, "values": {"exfoliation_energy_meV_per_Å2": 17.0, "exfoliation_energy_meV_per_atom": 56, "layer_band_gap_eV": 0.06, "layer_gap_is_direct": true, "layer_valence_top_at": "K", "layer_conduction_bottom_at": "K", "layer_band_gap_hse06_eV": 1.39, "layer_band_gap_with_spin_orbit_eV": 0.0, "layer_ionisation_energy_eV": 4.52, "layer_electron_affinity_eV": 4.46, "layer_magnetic_order": "ferromagnetic", "layer_net_moment_μB_per_formula_unit": 1.0, "layer_thickness_between_outermost_nuclei_Å": 4.76, "layer_strain_when_freed_percent": 0.0, "layer_spacing_in_the_crystal_Å": 8.24, "shortest_contact_between_layers_Å": 4.15}, "ground_state": {"method": "r²SCAN+rVV10", "program": "dft", "energy_above_hull_meV_per_atom": 0, "magnetic_order": "ferromagnetic", "kind_of_order_is_decided_in_this_method": false}, "notes_on_the_results": {"notes": ["Where the edges lie is less sure than the gap, since other valleys may come close.", "In HSE06, by the DFT code, at the same positions and without spin–orbit coupling, the layer's gap is 1.39 eV. The crystal's gap in HSE06 is 1.50 eV.", "In the DFT code's r²SCAN+rVV10, the layer's gap is none, or under 0.05 eV, with spin–orbit coupling and 0.06 eV without. The run with the coupling was started with the spins along the layer's normal. The coupling may have inverted the bands, which wasn't tested.", "The remaining notes are on the crystal's structure and ground state.", "The ground state's moments on protactinium are the spins alone, without the orbital moments that spin–orbit coupling brings. The real moments on protactinium, and their order, may be quite different, or they may vanish.", "The magnetic order is undecided, since the lowest states are too close to rank with confidence."]}, "run_times": {"this_property": ["r²SCAN+rVV10 single point, 2 runs (4 atoms, 1,568 k-points, spin-polarised): 33 to 63 s each on 16 vCPUs (AMD EPYC).", "r²SCAN+rVV10 single point, 2 runs (4 atoms, spin-polarised, cell with vacuum): 11 s (64 k-points) and 20 s (196 k-points) on 4 vCPUs (AMD EPYC).", "r²SCAN+rVV10 relaxation in a fixed cell (4 atoms, 196 k-points, spin-polarised, cell with vacuum, 3 steps): 8 s on 16 vCPUs (AMD EPYC).", "r²SCAN+rVV10 single point with band energies, 5 runs (4 atoms, spin-polarised, cell with vacuum): from 16 s (64 k-points, bands at 6 k-points) to 29 s (64 k-points, bands at 67 k-points) on 4 vCPUs (AMD EPYC), summing to 1.8 min.", "HSE06 single point, 2 runs (4 atoms, 54 k-points, spin-polarised, cell with vacuum): 55 s to 2.0 min each on 16 vCPUs (AMD EPYC).", "PBEsol+U single point, 4 runs (4 atoms, spin-polarised): from 7 s (32 k-points) to 8 s (16 k-points, cell with vacuum) on 4 vCPUs (AMD EPYC), summing to 30 s.", "PBEsol+U search for the lowest filling of the orbitals, 2 runs (4 atoms, spin-polarised, light settings): 21 s (32 k-points) and 28 s (16 k-points, cell with vacuum) on 4 vCPUs (AMD EPYC).", "HSE06 single point with band energies, 2 runs (4 atoms, 81 k-points, bands at 2 k-points, spin-polarised): 62 to 85 s each on 16 vCPUs (AMD EPYC).", "r²SCAN+rVV10+SOC single point with band energies (4 atoms, 98 k-points, bands at 12 k-points, cell with vacuum): 30 s on 4 vCPUs (AMD EPYC).", "Together these used 2.2 vCPU-hours."]}}